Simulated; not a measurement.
{"formula": "MgGeN2", "space_group": "I-42d", "property": "refractive index and optical absorption", "method": {"name": "r²SCAN by independent particles, moved to HSE06's gap, without excitons, local fields, phonons or spin–orbit coupling", "program": "dft", "known_error": "In our tests on 54 crystals with direct gaps over 1.2 eV, it missed the refractive index measured below the gap by 3% on average, while Abbe numbers were about a quarter too high, and absorption near the edge was often only half the measured."}, "notes": ["The onsets share the error of HSE06's gap. In our tests on 150 semiconductors to which it gave 1 to 4 eV, HSE06 missed the measured gap by 0.3 eV on average, and was up to about 1 eV too narrow in ionic ones.", "The remaining notes are on the crystal's structure and ground state.", "The gap in r²SCAN is typically 20 to 30% too narrow, by our tests."], "structure": {"cell": {"a": 4.681, "c": 8.56}, "sites": [["Mg", "4a", 0, 0, 0], ["Ge", "4b", 0, 0, 0.5], ["N", "8d", 0.2889, 0.25, 0.125]], "relaxed_in": "r²SCAN", "starting_structure": "a calculated one from the Alexandria database"}, "values": {"refractive_index_at_long_wavelengths": 2.11, "electronic_permittivity": 4.46, "refractive_index_at_589_nm": 2.17, "refractive_index_at_589_nm_by_polarisation": {"across c": 2.15, "along c": 2.2}, "birefringence_at_long_wavelengths": 0.043, "birefringence_at_589_nm": 0.05, "abbe_number": 29, "onset_of_direct_absorption_at_1_per_μm_eV": 4.03, "onset_above_band_gap_eV": 0.07, "onset_of_direct_absorption_at_10_per_μm_eV": 4.82, "direct_absorption_at_589_nm_per_μm": 0, "efficiency_of_an_ideal_solar_cell_0.5_μm_thick_by_direct_absorption_percent": 0.0}, "ground_state": {"method": "r²SCAN", "program": "dft", "energy_above_hull_meV_per_atom": 27, "magnetic_order": "none"}, "notes_on_the_results": {"notes": ["Every transition is moved up by 0.77 eV, which makes the least direct gap 3.96 eV, as in HSE06. That is also its band gap.", "The transition across r²SCAN's least direct gap, at Γ, is allowed: its Kane energy 2|p|²/m is 4.1 eV, as a mean over polarisations (0.00 across c and 12 along c).", "Some polarisation reaches 1 per μm at 3.97 eV, and at 4.13 eV all of them do, a spread of 0.16 eV. By axis, it is first reached at 4.13 eV across c and 3.97 eV along c.", "Up to 11 eV, the mean ε₂, smoothed, has peaks of 6.2 at 7.0 eV and 7.4 at 8.6 eV.", "The remaining notes are on the crystal's structure and ground state.", "The crystal lies 27 meV per atom above another structure of this formula, one from the Materials Project in space group Pna2_1."]}, "run_times": {"this_property": ["HSE06 single point with band energies (8 atoms, 75 k-points, bands at 2 k-points): 8 s on 16 vCPUs (AMD EPYC).", "r²SCAN single point with independent-particle optics, 2 runs (8 atoms, 200 k-points): 6 s (1 k-point for the optics, 13 empty bands) and 1.8 min (23 empty bands) on 4 vCPUs (AMD EPYC).", "Together these used 9.9 vCPU-minutes."]}}